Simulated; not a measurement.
{"formula": "GdFe2Ge2", "space_group": "I4/mmm", "property": "optical response and colour of a metal", "method": {"name": "r²SCAN", "program": "dft", "known_error": "In our tests on 21 metals, its reflectance near 633 nm missed the measured one by 4 percentage points in the median, but by 19 to 28 in copper, TiN and AuAl₂, and in an earlier test by 38 in VN."}, "notes": ["The spectrum is that of independent particles, without local fields or spin–orbit coupling. The free electrons' damping isn't calculated, but taken as 0.1 eV. The transitions between bands are smeared by 0.1 eV, and their lifetimes, which would smooth peaks and dips, are left out.", "A reflectance is a flat surface's at normal incidence, and the colour is that of its mirror reflection in daylight. They and ε are means over polarisations. The film is free-standing and has that mean ε, and the sunlight is AM1.5G. The sphere is far smaller than the wavelength, and a value for a range is a mean over photon energy.", "These are the figures of the magnetic order that is given, and can change much with that order. The plasma energy and colour can be far off if the moments are false. r²SCAN misplaces the f levels of Gd, so the transitions from or to them are unreliable.", "The lowest plasmon is taken as the first energy at which ε₁ rises through zero with an ε₂ under 2, or under 5 if that zero is sharp. The strongest peak of energy loss can lie far higher. Over 8 eV ε₁ often grazes zero, so the plasmon can be many eV wide, and another zero could have counted. Its energy hasn't been tested against measurement.", "The remaining notes are on the crystal's structure and ground state.", "r²SCAN can give a metal moments that are too large, or that the real one lacks, and can choose the wrong order."], "caution": "The crystal's structure or ground state is in some doubt; see the notes after the results.", "structure": {"cell": {"a": 3.932, "c": 10.925}, "sites": [["Gd", "2a", 0, 0, 0], ["Fe", "4d", 0, 0.5, 0.25], ["Ge", "4e", 0, 0, 0.3844]], "relaxed_in": "r²SCAN", "starting_structure": "a calculated one from the Materials Project"}, "values": {"unscreened_plasma_energy_of_free_electrons_eV": 3.93, "least_unscreened_plasma_energy_over_polarisations_eV": 3.72, "polarisation_of_plasmon_and_onset": "along c", "lowest_plasmon_eV": 16.41, "interband_onset_eV": null, "reflectance_percent": {"450 nm": 40, "550 nm": 46, "633 nm": 51, "650 nm": 52}, "permittivity_at_633_nm": {"ε1": 0.01, "ε2": 17}, "interband_ε2": {"0.5 eV": 21, "0.75 eV": 28, "1 eV": 27, "1.25 eV": 23, "1.5 eV": 24, "2 eV": 16, "3 eV": 11, "5 eV": 8.4}, "colour_CIELAB": {"L*": 74, "a*": 1, "b*": 7, "C*": 7}, "sunlight_absorbed_by_an_opaque_piece_percent": 48, "daylight_through_a_10_nm_film_percent": 31, "width_of_hyperbolic_range_eV": 0.0, "absorption_of_a_small_sphere_in_water_um2_per_um3": {"400 to 700 nm": 18, "700 to 1350 nm": 5.6}, "mean_interband_ε2_from_800_to_2500_nm": 25}, "ground_state": {"method": "r²SCAN", "program": "dft", "energy_above_hull_meV_per_atom": 0, "magnetic_order": "ferromagnetic", "kind_of_order_is_decided_in_this_method": false}, "notes_on_the_results": {"notes": ["The free electrons' plasma energy is 3.93 eV (3.7 across c and 4.3 along c). The plasmon is given for light polarised along c, where the crystal conducts best. That polarisation's ε₁ first rises through zero at 1.17 eV, but with an ε₂ of 24 that is too damped to count as a plasmon. The lowest zero that is sharp, or has little loss, is the plasmon at 16.41 eV.", "Up to 8 eV, the mean ε₂ of the transitions between bands has a local peak of 29 at 0.9 eV. For light polarised along c, the ε₂ of the transitions between bands is already over 1 at 0.3 eV, the lowest energy that is looked at, so no onset is given. A clear window, in which it stays under 1 just above the plasmon, is looked for only where the plasmon lies under 5 eV.", "At 633 nm, by axis, ε is 0.70 + 18i across c and −1.4 + 13i along c. Depending on the polarisation, it reflects 52% across c and 49% along c, a contrast of 2 points by the unrounded values.", "The absorption of a small sphere of it in water has no strong, clear peak between 0.5 and 5 eV, but rises to 48 μm² per μm³ by 5 eV. The sphere's plasmon needs ε₁ near −3.5 and a small ε₂.", "From 1.43 eV to 2.05 eV, ε₁ is negative for one polarisation and positive for another, and that is the widest of several such stretches. But to count as hyperbolic it has to be larger in size than ε₂ in both, and no such range is 0.05 eV wide. Within that stretch it comes nearest at 1.60 eV, where ε is 3.6 + 24i across c and −3.2 + 22i along c.", "The remaining notes are on the crystal's structure and ground state.", "The magnetic order is undecided, since the lowest states are too close to rank with confidence."]}, "run_times": {"this_property": ["r²SCAN single point with independent-particle optics (5 atoms, 972 k-points, 48 empty bands, spin-polarised): 21 min on 4 vCPUs (AMD EPYC)."]}}